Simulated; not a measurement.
{"material": "amorphous Ge₀.₉Mg₀.₁O₁.₉ on Ga₂AsP", "family": "amorphous insulators on silicon, germanium and other cubic channels", "design": {"channel": "Ga2AsP", "host": "Ge", "guest": "Mg", "share": 0.1, "nitrogen": 0}, "what": "one periodic stack of amorphous Ge₀.₉Mg₀.₁O₁.₉ and Ga₂AsP(001), with two interfaces", "formula": "Ga48Mg5As20Ge43O103P20", "method": "A stack is periodic, with two abrupt interfaces on Ga₂AsP(001), and has no native oxide, interlayer, hydrogen or fixed charge. Both of the channel's faces end in Ga. The insulator has just enough extra anions to take the electrons of the faces' cut bonds. The channel is an unstrained, ordered cell of eight atoms, and not a random alloy. The insulator was melted and quenched between the faces by the learned potential PET-MAD, with every mass set to 25 u, under restraints that keep the channel whole, its back bonds free of anions, the anions apart and the film unpolarised. Then r²SCAN relaxed it for up to about eight steps at one k-point, with the channel's inner planes held, and lined up the two sides by the potentials at their atoms. The insulator's edges are medians over 6 cells of the glass alone, which PET-MAD quenched and r²SCAN relaxed. They are from PBE0 with 1/ε∞ of exact exchange, in one snapshot of PET-MAD's zero-point and 300 K vibrations. The channel's edges are HSE06's at r²SCAN's lattice, with the valence edge raised as spin–orbit coupling raises r²SCAN's. The code is our DFT code, but for the channel's lattice and spin–orbit shift and the glass's ε∞, which are VASP's.", "check_against_measurements": {"summary": "This method failed its check, against internal photoemission from one group on 12 channels and photoemission from seven groups on silicon. Between channels, a change in the insulator's conduction edge over the channel's valence edge was 0.68 eV off (root mean square), where 0.5 was allowed and predicting no change gives 0.70. A change of insulator was 0.69 eV off for electrons, against 0.64, and 0.87 for holes, against 0.92. Without silica, both were about twice as far off as predicting no change. Against internal photoemission, the conduction edges of insulators other than silica lay 0.5 eV too low on silicon, on average, and 0.5 eV too high on germanium. Barriers for holes were 0.7 eV too high on average, and Al₂O₃'s and HfO₂'s on silicon 0.9 to 2.3 eV too high. Nine of the alloy channels weren't compared, SiGe among them. The channel's gap, which the barrier for electrons subtracts, is unchecked, as are the density, the permittivity and the bonds.", "properties": {}}, "caveats": ["The potential feels no long-range field, and it sets where the ions near the interface end up, and so the interface's dipole. Melting eight pairs again in r²SCAN moved their mean barriers by up to 0.7 eV, and the standard errors leave that out.", "A stack has a gap if r²SCAN gives it over 0.3 eV at its one k-point. The others are averaged in, and the mean is unsound if they are the majority.", "By our own rule, a cell is partly crystallised if its cations' strongest Bragg peak is over half a perfect crystal's. Glassy ones have 0.15 to 0.4 of it, and some lie between.", "The hybrid's gaps of these glasses can miss those of real films by about 2 eV either way. Silica's is 9.9 eV against a measured 8.9 (Afanas'ev and Stesmans, 2000)."], "this_stack": {"electron_barrier_ev": 0.016, "hole_barrier_ev": 4.451, "r2scan_gap_at_one_k_point_ev": 1.139}, "mean_of_all_stacks": {"electron_barrier_ev": -0.108, "hole_barrier_ev": 4.573, "percent_with_a_gap": 100.0}, "partly_crystallised": false, "strongest_bragg_peak_of_the_cations": 0.17, "mean_atom_of_the_channel_faces": {"bonds_to_insulator_anions": 2.062, "bonds_to_insulator_cations": 0.062, "bonds_along_the_face": 0.0, "share_with_under_four_bonds": 0.062}, "largest_force_left_ev_angstrom": 0.271, "quench_ps": 13.8, "structure_from_learned_potential": {"lattice_angstrom": [[11.115, 0.0, 0.0], [0.0, 11.115, 0.0], [0.0, 0.0, 34.754]], "sites_fractional": [["Ga", 0.022, 0.0079, 0.3901], ["Ga", 0.2502, 0.2298, 0.4066], ["Ga", 0.0312, 0.5118, 0.3909], ["Ga", 0.2502, 0.7763, 0.4016], ["Ga", 0.5008, 0.002, 0.3976], ["Ga", 0.6958, 0.249, 0.408], ["Ga", 0.5247, 0.4832, 0.4094], ["Ga", 0.7939, 0.7823, 0.4003], ["P", 0.1354, 0.3626, 0.3597], ["As", 0.381, 0.1342, 0.3571], ["P", 0.1382, 0.8783, 0.3531], ["As", 0.3763, 0.6197, 0.3681], ["P", 0.6313, 0.3832, 0.3588], ["As", 0.8673, 0.1364, 0.3642], ["P", 0.6352, 0.8753, 0.3631], ["As", 0.8829, 0.6309, 0.358], ["Ga", 0.0007, 0.2486, 0.3211], ["Ga", 0.2555, 0.0095, 0.3172], ["Ga", 0.01, 0.7534, 0.3175], ["Ga", 0.2514, 0.504, 0.322], ["Ga", 0.5099, 0.2577, 0.3189], ["Ga", 0.7509, 0.0048, 0.3216], ["Ga", 0.5044, 0.7444, 0.3241], ["Ga", 0.7512, 0.5052, 0.3191], ["P", 0.125, 0.125, 0.2798], ["As", 0.375, 0.375, 0.2798], ["P", 0.125, 0.625, 0.2798], ["As", 0.375, 0.875, 0.2798], ["P", 0.625, 0.125, 0.2798], ["As", 0.875, 0.375, 0.2798], ["P", 0.625, 0.625, 0.2798], ["As", 0.875, 0.875, 0.2798], ["Ga", 0.0044, 0.0, 0.2399], ["Ga", 0.2456, 0.25, 0.2399], ["Ga", 0.0044, 0.5, 0.2399], ["Ga", 0.2456, 0.75, 0.2399], ["Ga", 0.5044, 0.0, 0.2399], ["Ga", 0.7456, 0.25, 0.2399], ["Ga", 0.5044, 0.5, 0.2399], ["Ga", 0.7456, 0.75, 0.2399], ["P", 0.125, 0.375, 0.1999], ["As", 0.375, 0.125, 0.1999], ["P", 0.125, 0.875, 0.1999], ["As", 0.375, 0.625, 0.1999], ["P", 0.625, 0.375, 0.1999], ["As", 0.875, 0.125, 0.1999], ["P", 0.625, 0.875, 0.1999], ["As", 0.875, 0.625, 0.1999], ["Ga", 0.0044, 0.25, 0.1599], ["Ga", 0.2456, 0.0, 0.1599], ["Ga", 0.0044, 0.75, 0.1599], ["Ga", 0.2456, 0.5, 0.1599], ["Ga", 0.5044, 0.25, 0.1599], ["Ga", 0.7456, 0.0, 0.1599], ["Ga", 0.5044, 0.75, 0.1599], ["Ga", 0.7456, 0.5, 0.1599], ["P", 0.125, 0.125, 0.1199], ["As", 0.375, 0.375, 0.1199], ["P", 0.125, 0.625, 0.1199], ["As", 0.375, 0.875, 0.1199], ["P", 0.625, 0.125, 0.1199], ["As", 0.875, 0.375, 0.1199], ["P", 0.625, 0.625, 0.1199], ["As", 0.875, 0.875, 0.1199], ["Ga", 0.0108, 0.9926, 0.0798], ["Ga", 0.2482, 0.2513, 0.0763], ["Ga", 0.0059, 0.4989, 0.0783], ["Ga", 0.2548, 0.7448, 0.0775], ["Ga", 0.4937, 0.0074, 0.0807], ["Ga", 0.7501, 0.2488, 0.0819], ["Ga", 0.5022, 0.5002, 0.0793], ["Ga", 0.7532, 0.7465, 0.0809], ["P", 0.1183, 0.3717, 0.0371], ["As", 0.3838, 0.1306, 0.0333], ["P", 0.142, 0.8789, 0.0386], ["As", 0.3772, 0.6114, 0.0343], ["P", 0.6332, 0.3739, 0.0406], ["As", 0.8782, 0.1228, 0.0449], ["P", 0.6183, 0.8726, 0.049], ["As", 0.8974, 0.6412, 0.037], ["Ga", 0.9992, 0.234, 0.9988], ["Ga", 0.2213, 0.0318, 0.9939], ["Ga", 0.0639, 0.7441, 0.9925], ["Ga", 0.2287, 0.4899, 0.9919], ["Ga", 0.5436, 0.2379, 0.9954], ["Ga", 0.7334, 0.0011, 0.0125], ["Ga", 0.5239, 0.7463, 0.0048], ["Ga", 0.7376, 0.529, 0.0107], ["O", 0.4874, 0.8674, 0.9722], ["Ge", 0.3553, 0.6435, 0.8862], ["O", 0.0196, 0.7453, 0.6711], ["O", 0.9777, 0.9946, 0.6404], ["O", 0.756, 0.5359, 0.9161], ["O", 0.467, 0.2997, 0.5027], ["O", 0.6524, 0.6433, 0.9797], ["O", 0.816, 0.2771, 0.4435], ["O", 0.1006, 0.5332, 0.8006], ["O", 0.3076, 0.6607, 0.7842], ["Mg", 0.5379, 0.524, 0.5408], ["Ge", 0.0892, 0.4423, 0.756], ["Ge", 0.0632, 0.7235, 0.718], ["O", 0.9254, 0.3818, 0.5871], ["Ge", 0.7889, 0.1664, 0.9423], ["O", 0.2803, 0.3905, 0.9529], ["Ge", 0.0525, 0.9685, 0.5966], ["Ge", 0.5798, 0.3583, 0.6935], ["Ge", 0.4809, 0.7834, 0.5859], ["O", 0.655, 0.0149, 0.6511], ["O", 0.1544, 0.0875, 0.4191], ["O", 0.8672, 0.0364, 0.9279], ["O", 0.0272, 0.0498, 0.7845], ["Ge", 0.4071, 0.3736, 0.9244], ["Ge", 0.6437, 0.6874, 0.47], ["O", 0.7582, 0.6461, 0.8427], ["O", 0.4373, 0.3802, 0.5739], ["O", 0.2459, 0.4156, 0.7477], ["O", 0.0297, 0.3368, 0.7149], ["O", 0.2046, 0.2932, 0.8523], ["O", 0.7098, 0.2044, 0.9006], ["O", 0.5474, 0.623, 0.4347], ["O", 0.5271, 0.334, 0.9537], ["Ge", 0.6644, 0.8586, 0.6537], ["O", 0.0064, 0.7204, 0.4861], ["O", 0.691, 0.7736, 0.776], ["Ge", 0.1793, 0.6599, 0.8163], ["O", 0.9872, 0.0547, 0.5579], ["O", 0.2151, 0.771, 0.7192], ["O", 0.7801, 0.7098, 0.4461], ["Ge", 0.1791, 0.3568, 0.4886], ["Ge", 0.6123, 0.9482, 0.5158], ["O", 0.8569, 0.4488, 0.5108], ["O", 0.8486, 0.2345, 0.756], ["O", 0.8805, 0.2753, 0.9628], ["O", 0.1308, 0.6258, 0.4196], ["Ge", 0.3379, 0.0135, 0.5955], ["O", 0.3988, 0.1193, 0.5637], ["O", 0.6821, 0.8348, 0.7031], ["O", 0.0438, 0.5688, 0.7276], ["Ge", 0.413, 0.0597, 0.7778], ["O", 0.4253, 0.262, 0.8864], ["O", 0.3211, 0.7481, 0.922], ["Ge", 0.0058, 0.8933, 0.7906], ["Ge", 0.5644, 0.3593, 0.6043], ["O", 0.2414, 0.3524, 0.4434], ["Ge", 0.8309, 0.0935, 0.5567], ["Mg", 0.0767, 0.3998, 0.8433], ["O", 0.3672, 0.1425, 0.4438], ["Ge", 0.7483, 0.2428, 0.8509], ["O", 0.3997, 0.0502, 0.6408], ["O", 0.6696, 0.1242, 0.9772], ["O", 0.1028, 0.1286, 0.9798], ["O", 0.8975, 0.608, 0.6145], ["Ge", 0.8503, 0.3048, 0.7092], ["Ge", 0.9117, 0.1368, 0.6431], ["O", 0.8064, 0.7858, 0.9163], ["O", 0.8561, 0.4009, 0.6655], ["O", 0.8065, 0.8772, 0.9883], ["O", 0.5264, 0.2101, 0.6878], ["O", 0.1533, 0.5109, 0.4992], ["O", 0.9742, 0.4789, 0.4445], ["O", 0.1376, 0.6125, 0.9759], ["O", 0.7316, 0.399, 0.8474], ["O", 0.5561, 0.3297, 0.436], ["Ge", 0.3241, 0.7931, 0.7544], ["O", 0.9776, 0.9899, 0.4818], ["Ge", 0.7063, 0.6752, 0.9315], ["O", 0.4674, 0.7631, 0.7367], ["O", 0.6481, 0.5974, 0.5088], ["O", 0.6706, 0.4212, 0.571], ["O", 0.5519, 0.0841, 0.4998], ["O", 0.6393, 0.1587, 0.8304], ["Ge", 0.0135, 0.859, 0.461], ["O", 0.029, 0.8371, 0.9508], ["O", 0.4578, 0.4052, 0.7238], ["O", 0.2623, 0.2895, 0.6789], ["Ge", 0.9536, 0.1924, 0.7901], ["O", 0.3401, 0.8593, 0.5896], ["O", 0.2806, 0.9926, 0.9465], ["O", 0.4732, 0.9471, 0.8945], ["O", 0.9372, 0.8726, 0.4152], ["O", 0.6022, 0.1128, 0.4254], ["O", 0.3691, 0.9141, 0.4214], ["O", 0.5708, 0.7195, 0.9108], ["O", 0.5496, 0.9988, 0.7593], ["Ge", 0.3504, 0.281, 0.8397], ["O", 0.7611, 0.9782, 0.5327], ["O", 0.9631, 0.4956, 0.8685], ["Mg", 0.0803, 0.0973, 0.5092], ["Ge", 0.9057, 0.358, 0.4726], ["Ge", 0.3837, 0.2588, 0.5429], ["Ge", 0.5395, 0.116, 0.6474], ["Ge", 0.5417, 0.8181, 0.8731], ["O", 0.0374, 0.2752, 0.488], ["O", 0.1706, 0.8548, 0.4452], ["Ge", 0.3329, 0.3017, 0.7238], ["O", 0.6543, 0.8806, 0.8461], ["O", 0.4263, 0.5107, 0.8989], ["O", 0.0437, 0.2246, 0.6406], ["O", 0.4344, 0.728, 0.85], ["O", 0.1265, 0.807, 0.8109], ["Ge", 0.9424, 0.467, 0.6295], ["O", 0.5438, 0.785, 0.6331], ["Ge", 0.8138, 0.5171, 0.8683], ["O", 0.4167, 0.3843, 0.8105], ["O", 0.3985, 0.124, 0.8242], ["O", 0.316, 0.9328, 0.7769], ["O", 0.8076, 0.2288, 0.5314], ["Ge", 0.3847, 0.887, 0.9357], ["Mg", 0.3904, 0.5, 0.7731], ["Ge", 0.0716, 0.5946, 0.4658], ["O", 0.463, 0.6416, 0.5707], ["O", 0.5981, 0.8407, 0.4795], ["O", 0.9773, 0.8208, 0.7467], ["O", 0.0956, 0.4639, 0.6443], ["O", 0.049, 0.3232, 0.7892], ["O", 0.1858, 0.0469, 0.5956], ["O", 0.5683, 0.4326, 0.6486], ["Ge", 0.2643, 0.0026, 0.4505], ["O", 0.7967, 0.8253, 0.6294], ["O", 0.2349, 0.0311, 0.4978], ["Ge", 0.8854, 0.8905, 0.9456], ["O", 0.555, 0.899, 0.56], ["Ge", 0.7565, 0.786, 0.8214], ["O", 0.0279, 0.8143, 0.5926], ["Ge", 0.9347, 0.753, 0.6295], ["Ge", 0.8135, 0.3732, 0.5528], ["Mg", 0.5295, 0.1163, 0.8711], ["O", 0.5839, 0.207, 0.6087], ["Ge", 0.5973, 0.8524, 0.7448], ["O", 0.2203, 0.61, 0.8616], ["Ge", 0.5076, 0.1935, 0.4641], ["O", 0.3457, 0.1648, 0.7463], ["O", 0.8879, 0.8701, 0.8224], ["O", 0.8134, 0.1467, 0.6039], ["Ge", 0.1127, 0.3295, 0.67], ["O", 0.8995, 0.2056, 0.8374], ["O", 0.7076, 0.3747, 0.7203], ["O", 0.8348, 0.1654, 0.685], ["O", 0.2318, 0.2867, 0.5307]]}, "structure_after_r2scan": {"lattice_angstrom": [[11.115, 0.0, 0.0], [0.0, 11.115, 0.0], [0.0, 0.0, 34.754]], "sites_fractional": [["Ga", 0.0095, 0.9997, 0.3904], ["Ga", 0.2319, 0.223, 0.4062], ["Ga", 0.0198, 0.5037, 0.3912], ["Ga", 0.2472, 0.7774, 0.4013], ["Ga", 0.4911, 0.9955, 0.396], ["Ga", 0.6766, 0.2415, 0.4067], ["Ga", 0.5102, 0.4831, 0.4114], ["Ga", 0.7855, 0.7765, 0.4005], ["P", 0.1271, 0.3587, 0.3595], ["As", 0.3724, 0.1326, 0.3575], ["P", 0.1308, 0.8748, 0.3533], ["As", 0.3713, 0.6179, 0.3695], ["P", 0.6229, 0.3851, 0.3601], ["As", 0.8601, 0.1332, 0.3644], ["P", 0.6303, 0.8725, 0.3627], ["As", 0.8787, 0.629, 0.358], ["Ga", 0.9958, 0.2433, 0.3204], ["Ga", 0.2502, 0.0058, 0.3173], ["Ga", 0.0065, 0.7492, 0.3171], ["Ga", 0.2466, 0.4999, 0.3222], ["Ga", 0.5058, 0.2549, 0.3193], ["Ga", 0.7474, 0.002, 0.321], ["Ga", 0.5023, 0.7422, 0.3236], ["Ga", 0.7477, 0.5023, 0.3192], ["P", 0.125, 0.125, 0.2798], ["As", 0.375, 0.375, 0.2798], ["P", 0.125, 0.625, 0.2798], ["As", 0.375, 0.875, 0.2798], ["P", 0.625, 0.125, 0.2798], ["As", 0.875, 0.375, 0.2798], ["P", 0.625, 0.625, 0.2798], ["As", 0.875, 0.875, 0.2798], ["Ga", 0.0044, 0.0, 0.2399], ["Ga", 0.2456, 0.25, 0.2399], ["Ga", 0.0044, 0.5, 0.2399], ["Ga", 0.2456, 0.75, 0.2399], ["Ga", 0.5044, 0.0, 0.2399], ["Ga", 0.7456, 0.25, 0.2399], ["Ga", 0.5044, 0.5, 0.2399], ["Ga", 0.7456, 0.75, 0.2399], ["P", 0.125, 0.375, 0.1999], ["As", 0.375, 0.125, 0.1999], ["P", 0.125, 0.875, 0.1999], ["As", 0.375, 0.625, 0.1999], ["P", 0.625, 0.375, 0.1999], ["As", 0.875, 0.125, 0.1999], ["P", 0.625, 0.875, 0.1999], ["As", 0.875, 0.625, 0.1999], ["Ga", 0.0044, 0.25, 0.1599], ["Ga", 0.2456, 0.0, 0.1599], ["Ga", 0.0044, 0.75, 0.1599], ["Ga", 0.2456, 0.5, 0.1599], ["Ga", 0.5044, 0.25, 0.1599], ["Ga", 0.7456, 0.0, 0.1599], ["Ga", 0.5044, 0.75, 0.1599], ["Ga", 0.7456, 0.5, 0.1599], ["P", 0.125, 0.125, 0.1199], ["As", 0.375, 0.375, 0.1199], ["P", 0.125, 0.625, 0.1199], ["As", 0.375, 0.875, 0.1199], ["P", 0.625, 0.125, 0.1199], ["As", 0.875, 0.375, 0.1199], ["P", 0.625, 0.625, 0.1199], ["As", 0.875, 0.875, 0.1199], ["Ga", 0.0084, 0.9936, 0.0804], ["Ga", 0.2477, 0.2515, 0.0774], ["Ga", 0.0011, 0.5039, 0.0792], ["Ga", 0.2503, 0.7466, 0.0776], ["Ga", 0.4909, 0.0107, 0.0811], ["Ga", 0.746, 0.2517, 0.0813], ["Ga", 0.4996, 0.5022, 0.079], ["Ga", 0.7484, 0.7498, 0.0808], ["P", 0.1155, 0.3739, 0.0405], ["As", 0.3799, 0.1311, 0.0331], ["P", 0.1319, 0.8762, 0.0383], ["As", 0.37, 0.6118, 0.0342], ["P", 0.6264, 0.3759, 0.0387], ["As", 0.8726, 0.1206, 0.0455], ["P", 0.6118, 0.875, 0.0487], ["As", 0.8893, 0.643, 0.0366], ["Ga", 0.0003, 0.2373, 0.0036], ["Ga", 0.213, 0.0303, 0.9972], ["Ga", 0.0446, 0.7453, 0.9914], ["Ga", 0.2139, 0.4934, 0.9943], ["Ga", 0.5336, 0.242, 0.9935], ["Ga", 0.7248, 0.0054, 0.012], ["Ga", 0.5148, 0.7484, 0.0054], ["Ga", 0.7305, 0.532, 0.0091], ["O", 0.4724, 0.8593, 0.9699], ["Ge", 0.3028, 0.6313, 0.8877], ["O", 0.9824, 0.7286, 0.6706], ["O", 0.9752, 0.9859, 0.6405], ["O", 0.7247, 0.5413, 0.9125], ["O", 0.4355, 0.2949, 0.5037], ["O", 0.6408, 0.6468, 0.9786], ["O", 0.7858, 0.2593, 0.4452], ["O", 0.0584, 0.5043, 0.8017], ["O", 0.2486, 0.6443, 0.7881], ["Mg", 0.5159, 0.5258, 0.5282], ["Ge", 0.0386, 0.427, 0.7554], ["Ge", 0.0109, 0.7091, 0.7189], ["O", 0.8623, 0.3917, 0.5861], ["Ge", 0.7928, 0.1783, 0.9456], ["O", 0.2536, 0.3846, 0.956], ["Ge", 0.0077, 0.9447, 0.5931], ["Ge", 0.5208, 0.3453, 0.6896], ["Ge", 0.4433, 0.7574, 0.5761], ["O", 0.5733, 0.0017, 0.6529], ["O", 0.139, 0.0784, 0.4195], ["O", 0.8528, 0.0428, 0.927], ["O", 0.971, 0.0338, 0.7846], ["Ge", 0.37, 0.3622, 0.9241], ["Ge", 0.6313, 0.6901, 0.4723], ["O", 0.695, 0.6343, 0.8362], ["O", 0.3691, 0.3515, 0.5772], ["O", 0.1937, 0.4078, 0.7437], ["O", 0.9726, 0.3282, 0.7129], ["O", 0.147, 0.2724, 0.8518], ["O", 0.7432, 0.2616, 0.9067], ["O", 0.5235, 0.5906, 0.4511], ["O", 0.4989, 0.3179, 0.9485], ["Ge", 0.6112, 0.8503, 0.65], ["O", 0.9898, 0.7078, 0.4862], ["O", 0.6527, 0.7774, 0.7684], ["Ge", 0.1183, 0.6378, 0.8194], ["O", 0.937, 0.0462, 0.5605], ["O", 0.1623, 0.7537, 0.7223], ["O", 0.7574, 0.6877, 0.4429], ["Ge", 0.1389, 0.3388, 0.4891], ["Ge", 0.5755, 0.9416, 0.5118], ["O", 0.7961, 0.4341, 0.5079], ["O", 0.794, 0.223, 0.7563], ["O", 0.8821, 0.2824, 0.969], ["O", 0.117, 0.6086, 0.4215], ["Ge", 0.2986, 0.9846, 0.5867], ["O", 0.3705, 0.0977, 0.5604], ["O", 0.5904, 0.8023, 0.697], ["O", 0.9822, 0.5581, 0.7311], ["Ge", 0.352, 0.0494, 0.7754], ["O", 0.3718, 0.2499, 0.8853], ["O", 0.2901, 0.732, 0.926], ["Ge", 0.949, 0.8771, 0.7895], ["Ge", 0.5067, 0.3524, 0.6012], ["O", 0.2038, 0.3387, 0.4446], ["Ge", 0.7812, 0.0796, 0.5605], ["Mg", 0.0055, 0.3625, 0.842], ["O", 0.3453, 0.1407, 0.4443], ["Ge", 0.7121, 0.2417, 0.8579], ["O", 0.3283, 0.0465, 0.6332], ["O", 0.6652, 0.1329, 0.9769], ["O", 0.0987, 0.1309, 0.9825], ["O", 0.8135, 0.6056, 0.6253], ["Ge", 0.7971, 0.2793, 0.7078], ["Ge", 0.8824, 0.1139, 0.6436], ["O", 0.7717, 0.7971, 0.9131], ["O", 0.7928, 0.3721, 0.6637], ["O", 0.7876, 0.8794, 0.9861], ["O", 0.4452, 0.2056, 0.6827], ["O", 0.1228, 0.4926, 0.5017], ["O", 0.9461, 0.4698, 0.4449], ["O", 0.1193, 0.611, 0.9768], ["O", 0.6738, 0.3904, 0.8449], ["O", 0.534, 0.3262, 0.4364], ["Ge", 0.263, 0.7781, 0.7598], ["O", 0.9752, 0.967, 0.4905], ["Ge", 0.6794, 0.6806, 0.9294], ["O", 0.4084, 0.7429, 0.7446], ["O", 0.6373, 0.6429, 0.5189], ["O", 0.6093, 0.4109, 0.5658], ["O", 0.5333, 0.0865, 0.4991], ["O", 0.6109, 0.1331, 0.8484], ["Ge", 0.006, 0.8482, 0.4627], ["O", 0.0029, 0.8283, 0.9478], ["O", 0.405, 0.3952, 0.7218], ["O", 0.2043, 0.286, 0.6759], ["Ge", 0.9027, 0.1779, 0.7888], ["O", 0.3119, 0.8309, 0.5941], ["O", 0.2565, 0.9817, 0.9488], ["O", 0.4269, 0.9303, 0.8932], ["O", 0.9231, 0.871, 0.4184], ["O", 0.5822, 0.1093, 0.425], ["O", 0.3584, 0.9099, 0.4209], ["O", 0.5398, 0.7091, 0.9083], ["O", 0.4859, 0.987, 0.7552], ["Ge", 0.293, 0.2717, 0.8395], ["O", 0.7039, 0.9585, 0.5424], ["O", 0.9079, 0.492, 0.8589], ["Mg", 0.0807, 0.0701, 0.5193], ["Ge", 0.8719, 0.3515, 0.4718], ["Ge", 0.3462, 0.2389, 0.5407], ["Ge", 0.4678, 0.1095, 0.6426], ["Ge", 0.493, 0.8014, 0.8713], ["O", 0.9946, 0.2686, 0.4912], ["O", 0.1598, 0.8458, 0.4448], ["Ge", 0.28, 0.2913, 0.7201], ["O", 0.5872, 0.8656, 0.8381], ["O", 0.3759, 0.4955, 0.8955], ["O", 0.9949, 0.2228, 0.636], ["O", 0.3805, 0.7122, 0.8509], ["O", 0.0674, 0.7843, 0.8081], ["Ge", 0.8722, 0.4614, 0.6312], ["O", 0.5439, 0.7589, 0.6161], ["Ge", 0.7585, 0.5116, 0.8635], ["O", 0.3567, 0.3725, 0.8092], ["O", 0.3536, 0.1169, 0.8214], ["O", 0.2537, 0.9241, 0.7782], ["O", 0.7529, 0.2134, 0.5362], ["Ge", 0.3556, 0.8723, 0.9377], ["Mg", 0.3343, 0.4899, 0.7719], ["Ge", 0.0515, 0.5796, 0.4665], ["O", 0.4142, 0.6155, 0.5616], ["O", 0.5922, 0.8487, 0.4716], ["O", 0.9213, 0.8119, 0.7445], ["O", 0.0258, 0.464, 0.6451], ["O", 0.0086, 0.2979, 0.7853], ["O", 0.1446, 0.9964, 0.5744], ["O", 0.5152, 0.4264, 0.6459], ["Ge", 0.251, 0.9963, 0.4503], ["O", 0.7668, 0.8513, 0.6417], ["O", 0.2313, 0.0121, 0.4983], ["Ge", 0.863, 0.8925, 0.943], ["O", 0.472, 0.8788, 0.5442], ["Ge", 0.6985, 0.7761, 0.8164], ["O", 0.9637, 0.7942, 0.5928], ["Ge", 0.8797, 0.7458, 0.6336], ["Ge", 0.7569, 0.3637, 0.5509], ["Mg", 0.4601, 0.0961, 0.8699], ["O", 0.5436, 0.2023, 0.6095], ["Ge", 0.5345, 0.8391, 0.7421], ["O", 0.1598, 0.6097, 0.8663], ["Ge", 0.4857, 0.1925, 0.463], ["O", 0.2826, 0.1555, 0.7446], ["O", 0.8313, 0.857, 0.8215], ["O", 0.767, 0.1129, 0.6097], ["Ge", 0.0548, 0.3266, 0.6678], ["O", 0.8598, 0.2138, 0.8362], ["O", 0.6466, 0.3331, 0.7174], ["O", 0.8141, 0.134, 0.6876], ["O", 0.1923, 0.2508, 0.5281]]}, "definitions": "The barrier for holes is the channel's valence edge less the insulator's, and that for electrons is the insulator's conduction edge less the channel's. By our own rule, the glass's valence edge passes over one filled level for every 20 anions, which in oxides usually puts it 0.2 to 0.7 eV under the highest, and with nitrogen can put it further. Its conduction edge passes over up to as many empty levels that are spread over fewer than ten atoms.", "run_times": ["r²SCAN and HSE06 on the channel's crystal in our DFT code (8 atoms): 49 s on 16 vCPUs (AMD EPYC).", "melt, quench and vibrations of the glass with PET-MAD, 6 runs (116 atoms): 2,576 to 3,053 s each on 4 vCPUs (AMD EPYC).", "r²SCAN relaxation of the glass in our DFT code, 6 runs (116 atoms): 198 to 528 s each on 16 vCPUs (AMD EPYC, Intel Xeon).", "levels of the glass in our DFT code, once with HSE06 and twice with dielectric-dependent PBE0, 6 runs (116 atoms): 455 to 645 s each on 16 vCPUs (AMD EPYC).", "melt and quench of the insulator on the channel with PET-MAD, 10 runs (239 atoms): 1,155 to 1,737 s each on 16 vCPUs (AMD EPYC).", "r²SCAN relaxation of the stack in our DFT code, 10 runs (239 atoms): 249 to 513 s each on 16 vCPUs (AMD EPYC, Intel Xeon)."]}